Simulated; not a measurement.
{"formula": "BaSb", "space_group": "P-62m", "property": "spin–orbit splittings at the band edges", "method": {"name": "r²SCAN with spin–orbit coupling", "program": "dft", "known_error": "In our tests on 11 semiconductors with no atom heavier than tellurium, r²SCAN's split-off energies were typically 5% under the measured ones (in Carrier and Wei, arXiv:cond-mat/0403409), while its gaps are usually too narrow, and its spin splittings have had only one test against measurement (Sakano et al., arXiv:1205.3005)."}, "notes": ["The bands, and so the gap, were made self-consistent with spin–orbit coupling, with no atom moved.", "The remaining notes are on the crystal's structure and ground state.", "With spin–orbit coupling a gap in r²SCAN+rVV10 is usually too narrow, so it needn't be nearer the real one than the gap without."], "caution": "The crystal's structure or ground state is in some doubt; see the notes after the results.", "values": {"r²SCAN_gap_without_the_coupling_eV": 0.45, "r²SCAN_gap_with_the_coupling_eV": 0.29, "valence_top_at": "Γ", "conduction_bottom_at": "A", "valence_spin_splitting_meV": 0, "valence_spin_splitting_coefficient_α_eV_Å": "under 0.05", "conduction_spin_splitting_meV": 0, "conduction_spin_splitting_coefficient_α_eV_Å": "under 0.05"}, "structure": {"cell": {"a": 9.282, "c": 6.895}, "sites": [["Ba", "3f", 0.3137, 0, 0], ["Ba", "3g", 0.6482, 0, 0.5], ["Sb", "2e", 0, 0, 0.2925], ["Sb", "4h", "1/3", "2/3", 0.2125]], "relaxed_in": "r²SCAN+rVV10", "starting_structure": "a calculated one from the Open Quantum Materials Database"}, "ground_state": {"method": "r²SCAN+rVV10", "program": "dft", "energy_above_hull_meV_per_atom": 2, "magnetic_order": "none"}, "notes_on_the_results": {"notes": ["Without the coupling, neither edge is a threefold level that lies clear of the other bands, so no split-off energy is given.", "Spins at the valence edge: the band's two branches lie within 1 meV of each other. Near Γ they have no splitting that is linear in k, or one with a coefficient under 0.05 eV Å.", "Spins at the conduction edge: the band's two branches lie within 1 meV of each other. Near A they have no splitting that is linear in k, or one with a coefficient under 0.05 eV Å.", "The remaining notes are on the crystal's structure and ground state.", "In r²SCAN+rVV10, a gap as narrow as this crystal's is often half the real one, or less."]}, "run_times": {"this_property": ["r²SCAN single point, 2 runs (12 atoms): 19 s (36 k-points) and 37 s (96 k-points) on 4 vCPUs (AMD EPYC).", "r²SCAN single point with band energies (12 atoms, 80 k-points, bands at 35 k-points): 18 s on 16 vCPUs (AMD EPYC).", "r²SCAN single point with band energies (12 atoms, 80 k-points, bands at 6 k-points): 32 s on 4 vCPUs (AMD EPYC).", "r²SCAN+SOC single point with band energies (12 atoms, 36 k-points, with a search for the band edges over many further k-points): 96 s on 16 vCPUs (AMD EPYC).", "Together these used 36 vCPU-minutes."]}}